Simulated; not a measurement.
{"formula": "Tl2Cu2SnS4", "space_group": "Ibam", "property": "the gap in a hybrid that is tuned to an exact condition in this crystal", "method": {"name": "an optimally tuned hybrid, starting from the crystal as relaxed in r²SCAN", "program": "Our DFT code; Quantum ESPRESSO 7.5 and the patched development version 8.0dev_s227 for the tuning; Wannier90 4.0.3", "run_in": "an optimally tuned hybrid", "in_general": "It is a PBE-based variant of Wing et al.'s hybrid (arXiv:2012.03278). Exact exchange has a share 1/ε∞ at long range. At short range it is tuned until removing an electron from a valence Wannier function costs its level's depth. Elements beyond Ni bring spin–orbit coupling. On 16 simple solids' measured cells, ours missed measured gaps by 0.13 eV on average, 0.4 at worst, allowing for omitted zero-point motion. Quantum ESPRESSO gives the energies, Wannier90 the function, pydefect the images' term and our DFT code the bands. Our own scripts find the share and the function's level and spread, and take spin–orbit coupling and off-mesh edges from a simpler hybrid."}, "notes": ["The crystal as relaxed in r²SCAN was calculated, with no atom moved, in a hybrid based on PBE whose share of exact exchange changes smoothly with the distance between electrons, from one value to another, and is half-way at 1.3 Å. That distance, set by a range parameter of 0.2 per bohr, is held fixed. Quantum ESPRESSO and Wannier90 tuned the share, and our DFT code gave the bands.", "None of the solids behind this hybrid's stated error has an element beyond Ba, so its error here may be larger."], "caution": "Some of these results are doubtful; see the notes after them.", "values": {"band_gap_by_the_optimally_tuned_hybrid_in_eV": null, "excess_of_the_least_direct_gap_over_the_band_gap_by_the_optimally_tuned_hybrid_in_eV": null, "tuned_share_of_exact_exchange_at_short_range_in_%": 25.9, "spread_of_the_Wannier_function_that_it's_tuned_on_in_Å²": 0.84}, "structure": {"cell": {"a": 5.29, "b": 11.503, "c": 13.614}, "sites": [["Tl", "8j", 0.2364, 0.3789, 0], ["Cu", "8g", 0, 0.2748, 0.25], ["Sn", "4a", 0, 0, 0.25], ["S", "16k", 0.2328, 0.1308, 0.1448]], "relaxed_in": "r²SCAN", "starting_structure": "a measured one from the Crystallography Open Database"}, "notes_on_the_results": {"notes": ["At long range the share is 10.7%, the inverse of the electronic permittivity, which by perturbation theory in r²SCAN is 9.32, the mean of the principal values 9.01, 9.32 and 9.64.", "The share at short range was tuned on a Wannier function of the topmost isolated valence bands (23 per formula unit). Of the functions nearest to Cu, which make up 45% of the levels near the valence top, it had the highest mean level in a first trial. Its centre is at Cu, and its spread is 0.84 Å². The functions nearest to S make up 50%, and tuning on one of them could move the gap by a few tenths of an eV or more.", "In exact theory, taking an electron out of the highest filled level costs just that level's depth. A solid's bands are too spread out to show whether a hybrid obeys this, so it is asked of the function. In a cell of 54 atoms, with 0.21 eV added for the hole's periodic images, taking the electron out cost 0.12 eV more than the depth at a share of 24%, and 0.13 eV less than the depth at a share of 28%. A straight line through those gives the tuned share, 25.9%. An error of a tenth in the images' term would move that by 0.3 points.", "Band gap in the tuned hybrid, without spin–orbit coupling: 1.18 eV, indirect, from a point near k = (0.35, 0, 0) to Γ. The least direct gap is 1.69 eV, at a point near k = (0.28, 0, 0). Here k is in the reciprocal axes of the conventional cell.", "The gap with the coupling isn't given. With the coupling, r²SCAN's gap is 0.32 eV, but it may be one between inverted bands, which this hybrid would misjudge. In an ordinary gap the coupling makes about the same change in r²SCAN and in the hybrid, and that couldn't be shown here."]}, "run_times": {"this_calculation": ["Our DFT code, r²SCAN DFPT permittivity and Born charges with their ground state (18 atoms, 72 k-points, further k-points of its own for the field's response): 46 s on 16 vCPUs (AMD EPYC).", "pydefect, image-charge correction: 2 s on 4 vCPUs (AMD EPYC).", "Our DFT code, PBE-based global hybrid single point (18 atoms, 45 k-points): 2.2 min on 16 vCPUs (AMD EPYC).", "Our DFT code, PBE-based global hybrid single point with band energies (18 atoms, 45 k-points, bands at 10 k-points): 7.2 min on 16 vCPUs (Intel Xeon).", "Our DFT code, range-separated hybrid single point (18 atoms, 45 k-points): 3.2 min on 16 vCPUs (Intel Xeon)."]}}